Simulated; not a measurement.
{"formula": "Tb4Co3Ga16", "space_group": "P4/mmm", "property": "optical response and colour of a metal", "method": {"name": "r²SCAN", "program": "our DFT code", "known_error": "In our tests on 21 metals, its reflectance near 633 nm missed the measured one by 4 percentage points in the median, but by 19 to 28 in copper, TiN and AuAl₂, and in an earlier test by 38 in VN."}, "notes": ["The spectrum is that of independent particles, without local fields or spin–orbit coupling. The free electrons' damping isn't calculated, but taken as 0.1 eV. The transitions between bands are smeared by 0.1 eV, and their lifetimes, which would smooth peaks and dips, are left out.", "A reflectance is a flat surface's at normal incidence, and the colour is that of its mirror reflection in daylight. They and ε are means over polarisations. The film is free-standing and has that mean ε, and the sunlight is AM1.5G. The sphere is far smaller than the wavelength, and a value for a range is a mean over photon energy. The dip is the lowest clear local minimum from 390 to 750 nm, and its place is only rough.", "The 4f electrons of Tb are held in the core, so every transition from or to them is missing.", "The lowest plasmon is taken as the first energy at which ε₁ rises through zero with an ε₂ under 2, or under 5 if that zero is sharp. The strongest peak of energy loss can lie far higher. Over 8 eV ε₁ often grazes zero, so the plasmon can be many eV wide, and another zero could have counted. Its energy hasn't been tested against measurement.", "The remaining notes are on the crystal's structure and ground state.", "Tb is calculated as trivalent, with its 4f electrons held in the core, so their moment and levels are left out. Its PAW file is pslibrary's, regenerated with an added f projector that was set by agreement with VASP."], "structure": {"cell": {"a": 5.978, "c": 11.017}, "sites": [["Tb", "4i", 0, 0.5, 0.1954], ["Co", "1a", 0, 0, 0], ["Co", "2e", 0, 0.5, 0.5], ["Ga", "2g", 0, 0, 0.2191], ["Ga", "2h", 0.5, 0.5, 0.1931], ["Ga", "4j", 0.2809, 0.2809, 0], ["Ga", "8r", 0.2492, 0.2492, 0.3854]], "relaxed_in": "r²SCAN", "starting_structure": "a calculated one from the Materials Project"}, "values": {"unscreened_plasma_energy_of_free_electrons_eV": 2.75, "least_unscreened_plasma_energy_over_polarisations_eV": 1.56, "polarisation_of_plasmon_and_onset": "across c", "lowest_plasmon_eV": 14.82, "interband_onset_eV": null, "reflectance_percent": {"450 nm": 57, "550 nm": 57, "633 nm": 58, "650 nm": 58}, "permittivity_at_633_nm": {"ε1": 5.6, "ε2": 31}, "dip_in_reflectance": {"wavelength_nm": 580, "reflectance_percent": 57}, "interband_ε2": {"0.5 eV": 33, "0.75 eV": 31, "1 eV": 43, "1.25 eV": 37, "1.5 eV": 36, "2 eV": 30, "3 eV": 24, "5 eV": 8.7}, "colour_CIELAB": {"L*": 80, "a*": 0, "b*": 0, "C*": 0}, "sunlight_absorbed_by_an_opaque_piece_percent": 41, "daylight_through_a_10_nm_film_percent": 15, "width_of_hyperbolic_range_eV": 0.0, "absorption_of_a_small_sphere_in_water_um2_per_um3": {"400 to 700 nm": 9.5, "700 to 1350 nm": 3.3}, "mean_interband_ε2_from_800_to_2500_nm": 36}, "ground_state": {"method": "r²SCAN", "program": "our DFT code", "energy_above_hull_meV_per_atom": 0, "magnetic_order_without_4f_moments": "none"}, "notes_on_the_results": {"notes": ["The free electrons' plasma energy is 2.75 eV (3.2 across c and 1.6 along c). The plasmon is given for light polarised across c, where the crystal conducts best. That polarisation's ε₁ first rises through zero at 0.51 eV, but with an ε₂ of 37 that is too damped to count as a plasmon. The lowest zero that is sharp, or has little loss, is the plasmon at 14.82 eV.", "Up to 8 eV, the mean ε₂ of the transitions between bands has a local peak of 43 at 1.0 eV. For light polarised across c, the ε₂ of the transitions between bands is already over 1 at 0.3 eV, the lowest energy that is looked at, so no onset is given. A clear window, in which it stays under 1 just above the plasmon, is looked for only where the plasmon lies under 5 eV.", "At 633 nm, depending on the polarisation, it reflects 56% across c and 61% along c, a contrast of 5 points.", "The absorption of a small sphere of it in water has no strong, clear peak between 0.5 and 5 eV, but rises to 60 μm² per μm³ by 5 eV. The sphere's plasmon needs ε₁ near −3.5 and a small ε₂.", "From 2.41 eV to 2.90 eV, ε₁ is negative for one polarisation and positive for another, and that is the widest of several such stretches. But to count as hyperbolic it has to be larger in size than ε₂ in both, and no such range is 0.05 eV wide. Within that stretch it comes nearest at 2.72 eV, where ε is 1.5 + 23i across c and −2.9 + 27i along c."]}, "run_times": {"this_property": ["Our DFT code, r²SCAN single point with independent-particle optics (23 atoms, 150 k-points, 75-point k-mesh for the optics, 304 bands, k·p interpolation between the k-points): 3.3 min on 4 vCPUs (AMD EPYC)."]}}